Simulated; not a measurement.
{"formula": "Hg6Cr2O9", "space_group": "P2_12_12_1", "property": "electric field gradients and quadrupole couplings", "method": {"name": "r²SCAN+U (U = 1 eV on Cr)", "program": "dft", "known_error": "These runs use the DFT code's usual PAW data, as the ground state did."}, "notes": ["The gradients are for atoms at rest. Vzz is the tensor's principal value of largest size. A coupling is the size of eQVzz/h, for the isotope's tabulated quadrupole moment Q (Stone, IAEA, INDC(NDS)-0833, 2021). A site's number counts its element's sites in the structure's order.", "Spin–orbit coupling is left out, which can move the gradients at and beside Hg. In our tests it moved some heavy elements' by next to nothing, and Bi's in Bi₂Se₃ by over half.", "The remaining notes are on the crystal's structure and ground state.", "In our tests on oxides, the gap in r²SCAN with a U missed measured ones by 0.5 eV on average, and was about as often too wide as too narrow."], "caution": "Some of these results are doubtful; see the notes after them.", "values": {"sites": {"Hg1": {"Vzz_1e21_V_per_m2": -40.2, "asymmetry": 0.44, "Vzz_axis": "at 14° to its shortest bond (to O)", "isotope": "201Hg", "quadrupole_coupling_size_MHz": 377, "highest_NQR_line_MHz": 194}, "Hg2": {"Vzz_1e21_V_per_m2": -50.8, "asymmetry": 0.25, "Vzz_axis": "towards a neighbouring O", "isotope": "201Hg", "quadrupole_coupling_size_MHz": 475, "highest_NQR_line_MHz": 240}, "Hg3": {"Vzz_1e21_V_per_m2": -58.7, "asymmetry": 0.24, "Vzz_axis": "towards a neighbouring O", "isotope": "201Hg", "quadrupole_coupling_size_MHz": 549, "highest_NQR_line_MHz": 277}, "Hg4": {"Vzz_1e21_V_per_m2": -42.8, "asymmetry": 0.09, "Vzz_axis": "at 13° to its shortest bond (to O)", "isotope": "201Hg", "quadrupole_coupling_size_MHz": 400, "highest_NQR_line_MHz": 200}, "Hg5": {"Vzz_1e21_V_per_m2": -58.2, "asymmetry": 0.19, "Vzz_axis": "towards a neighbouring O", "isotope": "201Hg", "quadrupole_coupling_size_MHz": 545, "highest_NQR_line_MHz": 274}, "Hg6": {"Vzz_1e21_V_per_m2": -59.0, "asymmetry": 0.21, "Vzz_axis": "towards a neighbouring O", "isotope": "201Hg", "quadrupole_coupling_size_MHz": 552, "highest_NQR_line_MHz": 278}, "Cr1": {"Vzz_1e21_V_per_m2": 2.33, "asymmetry": 0.8, "isotope": "53Cr", "quadrupole_coupling_size_MHz": 8.46, "highest_NQR_line_MHz": 4.65}, "Cr2": {"Vzz_1e21_V_per_m2": 0.98, "asymmetry": 0.49, "isotope": "53Cr", "quadrupole_coupling_size_MHz": 3.56, "highest_NQR_line_MHz": 1.85}, "O1": {"Vzz_1e21_V_per_m2": -6.34, "asymmetry": 0.15, "isotope": "17O", "quadrupole_coupling_size_MHz": 3.92, "highest_NQR_line_MHz": 1.17}, "O2": {"Vzz_1e21_V_per_m2": 2.2, "asymmetry": 0.32, "isotope": "17O", "quadrupole_coupling_size_MHz": 1.36, "highest_NQR_line_MHz": 0.402}, "O3": {"Vzz_1e21_V_per_m2": 6.0, "asymmetry": 0.53, "isotope": "17O", "quadrupole_coupling_size_MHz": 3.71, "highest_NQR_line_MHz": 1.06}, "O4": {"Vzz_1e21_V_per_m2": -2.72, "asymmetry": 0.95, "isotope": "17O", "quadrupole_coupling_size_MHz": 1.68, "highest_NQR_line_MHz": 0.449}, "O5": {"Vzz_1e21_V_per_m2": 3.11, "asymmetry": 0.45, "isotope": "17O", "quadrupole_coupling_size_MHz": 1.92, "highest_NQR_line_MHz": 0.556}, "O6": {"Vzz_1e21_V_per_m2": -3.63, "asymmetry": 0.64, "isotope": "17O", "quadrupole_coupling_size_MHz": 2.25, "highest_NQR_line_MHz": 0.632}, "O7": {"Vzz_1e21_V_per_m2": -3.9, "asymmetry": 0.66, "isotope": "17O", "quadrupole_coupling_size_MHz": 2.42, "highest_NQR_line_MHz": 0.676}, "O8": {"Vzz_1e21_V_per_m2": 2.35, "asymmetry": 0.98, "isotope": "17O", "quadrupole_coupling_size_MHz": 1.45, "highest_NQR_line_MHz": 0.386}, "O9": {"Vzz_1e21_V_per_m2": -6.94, "asymmetry": 0.23, "isotope": "17O", "quadrupole_coupling_size_MHz": 4.3, "highest_NQR_line_MHz": 1.27}}}, "structure": {"cell": {"a": 7.399, "b": 8.071, "c": 20.396}, "sites": [["Hg", "4a", 0.0265, 0.0212, 0.4548], ["Hg", "4a", 0.0364, 0.4423, 0.8614], ["Hg", "4a", 0.0884, 0.6518, 0.6199], ["Hg", "4a", 0.1013, 0.7767, 0.306], ["Hg", "4a", 0.1214, 0.2485, 0.535], ["Hg", "4a", 0.2133, 0.6803, 0.1943], ["Cr", "4a", 0.0265, 0.0843, 0.0587], ["Cr", "4a", 0.2001, 0.8181, 0.7983], ["O", "4a", 0.0204, 0.2804, 0.0953], ["O", "4a", 0.0577, 0.9508, 0.7677], ["O", "4a", 0.0906, 0.7023, 0.8543], ["O", "4a", 0.1199, 0.0989, 0.9872], ["O", "4a", 0.1314, 0.0789, 0.3336], ["O", "4a", 0.1451, 0.9595, 0.1041], ["O", "4a", 0.1776, 0.5146, 0.4493], ["O", "4a", 0.2215, 0.299, 0.2401], ["O", "4a", 0.2263, 0.4268, 0.602]], "relaxed_in": "r²SCAN+U (U = 1 eV on Cr)", "starting_structure": "a calculated one from the Materials Project"}, "ground_state": {"method": "r²SCAN+U", "program": "dft", "energy_above_hull_meV_per_atom": 9, "magnetic_order": "none"}, "notes_on_the_results": {"notes": ["We haven't compared a gradient at Hg1, Hg2, Hg3, Hg4, Hg5 and Hg6 with measurement, so the known error doesn't cover it.", "Where the asymmetry is near 1, Vzz's sign and axis say little."]}, "run_times": {"this_property": ["r²SCAN+U single point with electric field gradients (68 atoms, 40 k-points): 2.9 min on 16 vCPUs (Intel Xeon)."]}}